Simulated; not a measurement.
{"formula": "Ce6Pt11In14", "space_group": "C2/m", "property": "relaxed structure and formation energy", "method": {"name": "r²SCAN", "program": "our DFT code", "known_error": "On alloys and other crystals with few anions or none in our tests, it missed measured formation enthalpies by 0.05 eV per atom and volumes by 1.5% on average. Its competing phases and elements may have used any of our builds. Put on one zero, their energies agreed within 0.13 meV per atom in nine of ten, but about one magnetic run in fifty ended in another state."}, "notes": ["The values with spin–orbit coupling rest on a further run, with no atom moved and the spins started along c. All the others leave it out. In our tests on six compounds, our DFT code and VASP differed by 0.01 eV per atom on average in the coupling's effect on the formation energy.", "The hull is built from a list of measured and predicted phases of these elements, in the same method. Most of those were relaxed by a learned potential and then loosely by DFT, which in a few left the potential's cell as it was.", "In our tests the cohesive energies of 22 transition metals missed by 0.4 eV per atom on average, and a compound carries its elements' errors in proportion.", "The states at the Fermi level are averaged over about 0.1 eV.", "A label such as Ce1 counts that element's sites, in the structure's order.", "The formation energy is relative to fcc Ce, fcc Pt and tetragonal In.", "r²SCAN leaves the 4f electron of trivalent Ce at the Fermi level, which can make an insulator a metal. A partly filled 4f shell has several states in r²SCAN, and a calculation can end in one that is up to 0.1 eV per atom above the lowest.", "r²SCAN can give a metal moments that are too large, or that the real one lacks, and can choose the wrong order.", "The moment on Ce is the spin alone, without the orbital moment, which opposes the spin and is usually larger."], "caution": "Some of these results are doubtful; see the notes after them.", "structure": {"cell": {"a": 22.842, "b": 4.454, "c": 15.211, "beta": 119.5}, "sites": [["Ce", "4i", 0.1197, 0, 0.858], ["Ce", "4i", 0.1379, 0, 0.1311], ["Ce", "4i", 0.3692, 0, 0.6837], ["Pt", "2a", 0, 0, 0], ["Pt", "4i", 0.0264, 0, 0.2003], ["Pt", "4i", 0.0612, 0, 0.4044], ["Pt", "4i", 0.2409, 0, 0.3556], ["Pt", "4i", 0.3234, 0, 0.9603], ["Pt", "4i", 0.3593, 0, 0.2808], ["In", "4i", 0.0651, 0, 0.6005], ["In", "4i", 0.2035, 0, 0.5064], ["In", "4i", 0.2314, 0, 0.7452], ["In", "4i", 0.2615, 0, 0.0812], ["In", "4i", 0.3827, 0, 0.4742], ["In", "4i", 0.4648, 0, 0.0711], ["In", "4i", 0.4861, 0, 0.3025]], "relaxed_in": "r²SCAN", "before_relaxation": {"source": "a calculated one from the Open Quantum Materials Database", "space_group": "C2/m", "cell": {"a": 23.139, "b": 4.498, "c": 15.339, "beta": 119.54}, "sites": [["Ce", "4i", 0.1199, 0, 0.8589], ["Ce", "4i", 0.1409, 0, 0.1343], ["Ce", "4i", 0.3693, 0, 0.6821], ["Pt", "2a", 0, 0, 0], ["Pt", "4i", 0.0262, 0, 0.1987], ["Pt", "4i", 0.0609, 0, 0.4029], ["Pt", "4i", 0.2452, 0, 0.361], ["Pt", "4i", 0.321, 0, 0.9592], ["Pt", "4i", 0.3594, 0, 0.2818], ["In", "4i", 0.0645, 0, 0.6011], ["In", "4i", 0.2029, 0, 0.5057], ["In", "4i", 0.23, 0, 0.7427], ["In", "4i", 0.2623, 0, 0.0823], ["In", "4i", 0.3854, 0, 0.476], ["In", "4i", 0.4635, 0, 0.0687], ["In", "4i", 0.4854, 0, 0.3001]]}}, "values": {"formation_energy_eV_per_atom": -0.842, "energy_above_hull_meV_per_atom": 40, "cohesive_energy_eV_per_atom": 4.71, "band_gap_eV": 0.0, "states_at_fermi_level_per_eV_per_atom": 0.6, "unenhanced_sommerfeld_coefficient_mJ_per_K2_per_mol_of_atoms": 1.41, "density_g_per_cm3": 11.33, "volume_Å3_per_atom": 21.73, "magnetic_order": "ferromagnetic", "kind_of_order_is_decided_in_this_method": false, "net_moment_μB_per_formula_unit": 5.85, "formation_energy_with_spin_orbit_eV_per_atom": -0.823, "band_gap_with_spin_orbit_eV": 0.0, "states_at_fermi_level_with_spin_orbit_per_eV_per_atom": 0.62, "dimensions_of_bonding": 3, "is_polar": false, "nearest_neighbours_Å": {"Pt–In": 2.72, "Ce–Pt": 2.78, "Pt–Pt": 2.8}, "neighbours": {"Ce1": "5 Pt (1 at 3.00, 2 at 3.26 and 2 at 3.28 Å), 9 In at 3.27 to 3.71 Å and 1 Ce at 3.97 Å", "Ce2": "5 Pt at 2.78 to 3.20 Å, 5 In (1 at 3.26, 2 at 3.45 and 2 at 3.58 Å) and 3 Ce (2 at 3.66 and 1 at 3.97 Å)", "Ce3": "6 Pt (2 at 3.10, 2 at 3.19 and 2 at 3.37 Å), 7 In at 3.21 to 3.79 Å and 2 Ce at 3.66 Å", "Pt1": "4 In at 2.76 Å, 2 Ce at 2.78 Å and 2 Pt at 2.80 Å", "Pt2": "2 Pt at 2.80 Å, 4 In (2 at 2.84 and 2 at 3.10 Å) and 4 Ce (1 at 3.00, 2 at 3.10 and 1 at 3.20 Å)", "Pt3": "7 In at 2.77 to 2.94 Å, 1 Pt at 2.80 Å and 2 Ce at 3.37 Å", "Pt4": "6 In at 2.81 to 2.94 Å, 3 Ce (1 at 3.05 and 2 at 3.19 Å) and 1 Pt at 3.41 Å", "Pt5": "5 In (3 at 2.81, 1 at 2.82 and 1 at 2.89 Å) and 4 Ce (2 at 2.98 and 2 at 3.28 Å)", "Pt6": "7 In at 2.72 to 2.93 Å, 2 Ce at 3.26 Å and 1 Pt at 3.41 Å", "In1": "4 Pt (3 at 2.85 and 1 at 2.94 Å), 6 In at 3.00 to 3.32 Å and 1 Ce at 3.48 Å", "In2": "4 Pt (1 at 2.81, 1 at 2.83 and 2 at 2.89 Å), 5 In (2 at 3.08, 2 at 3.15 and 1 at 3.36 Å) and 3 Ce (2 at 3.37 and 1 at 3.40 Å) [distorted cuboctahedron]", "In3": "5 Pt (1 at 2.89, 2 at 2.93 and 2 at 2.94 Å), 4 In (1 at 3.32, 1 at 3.36 and 2 at 3.40 Å) and 4 Ce (2 at 3.45, 1 at 3.70 and 1 at 3.71 Å)", "In4": "4 Pt (1 at 2.74, 2 at 2.81 and 1 at 2.82 Å), 4 In (2 at 3.17 and 2 at 3.40 Å) and 4 Ce (1 at 3.26, 2 at 3.27 and 1 at 3.34 Å) [distorted cuboctahedron]", "In5": "4 Pt (1 at 2.72, 2 at 2.77 and 1 at 2.82 Å), 5 In (2 at 3.00, 2 at 3.08 and 1 at 3.24 Å) and 1 Ce at 3.35 Å", "In6": "5 Pt (2 at 2.76, 1 at 2.81 and 2 at 2.84 Å), 2 In at 3.27 and 3.31 Å and 5 Ce (2 at 3.45, 2 at 3.58 and 1 at 3.79 Å)", "In7": "5 Pt (1 at 2.75, 2 at 2.77 and 2 at 3.10 Å), 4 In (2 at 3.20, 1 at 3.24 and 1 at 3.31 Å) and 3 Ce (1 at 3.21 and 2 at 3.31 Å)"}, "lowest_mixture_of_other_formulas": [{"formula": "CePtIn", "space_group": "P-62m", "share_of_atoms": 0.387, "formation_energy_eV_per_atom": -1.064, "structure_is_from": "the Materials Project"}, {"formula": "CePt2In2", "space_group": "P2_1/m", "share_of_atoms": 0.323, "formation_energy_eV_per_atom": -0.91, "structure_is_from": "the Materials Project"}, {"formula": "PtIn2", "space_group": "Fm-3m", "share_of_atoms": 0.29, "formation_energy_eV_per_atom": -0.608, "structure_is_from": "the Materials Project"}], "energy_above_that_mixture_meV_per_atom": 40}, "notes_on_the_results": {"notes": ["DFT reaches this structure both by itself and after a learned potential has taken the relaxation's first steps. No distortion of lower symmetry was looked for, except any that an order of spins or orbitals brings, so the crystal may be unstable against one.", "Another state ties with parallel spins, which are shown by convention.", "No other structure of this formula was found to lie lower.", "The magnetic order is undecided, since the lowest states are too close to rank with confidence."]}, "run_times": {"relaxation_and_ground_state": ["The learned potential PET-MAD, first guess at the structure, which DFT may not use (31 atoms): 15 s on 4 vCPUs (AMD EPYC).", "Our DFT code, r²SCAN single point, 10 runs (spin-polarised): from 3.0 min (31 atoms, 24 k-points) to 22 min (62 atoms, 45 k-points, light settings) on 16 vCPUs, summing to 2.1 h.", "Our DFT code, r²SCAN single point, 8 runs (spin-polarised): from 21 min (31 atoms, 81 k-points, light settings) to 3.0 h (62 atoms, 45 k-points, light settings) on 32 vCPUs, summing to 8.1 h.", "Our DFT code, r²SCAN relaxation, with its SCF unconverged, 2 runs (31 atoms, spin-polarised): 4.3 min (24 k-points) and 11 min (81 k-points) on 16 vCPUs (AMD EPYC).", "Our DFT code, r²SCAN relaxation (31 atoms, 81 k-points, spin-polarised, 7 steps): 2.1 h on 32 vCPUs (Intel Xeon).", "Our DFT code, r²SCAN relaxation (31 atoms, 24 k-points, spin-polarised, 7 steps): 1.8 h on 16 vCPUs (AMD EPYC).", "Our DFT code, r²SCAN single point, 33 runs: from 17 s (31 atoms, 81 k-points, light settings) to 5.5 min (62 atoms, 96 k-points, spin-polarised) on 16 vCPUs, summing to 94 min.", "Our DFT code, r²SCAN single point, with its SCF unconverged, 8 runs (spin-polarised): from 9.3 min (31 atoms, 81 k-points, light settings) to 25 min (62 atoms, 40 k-points, light settings) on 16 vCPUs (AMD EPYC), summing to 2.2 h.", "Our DFT code, r²SCAN single point with band energies, with its SCF unconverged (31 atoms, 192 k-points, bands at 138 k-points, spin-polarised): 26 min on 16 vCPUs (AMD EPYC).", "Our DFT code, r²SCAN single point with band energies (31 atoms, 192 k-points, bands at 138 k-points, spin-polarised): 50 min on 32 vCPUs (Intel Xeon).", "Our DFT code, r²SCAN single point with density of states, with its SCF unconverged (31 atoms, 48 k-points, 384-point k-mesh for the density of states, spin-polarised): 12 min on 16 vCPUs (Intel Xeon).", "Our DFT code, r²SCAN single point with density of states (31 atoms, 48 k-points, 384-point k-mesh for the density of states, spin-polarised): 41 min on 32 vCPUs (Intel Xeon).", "Our DFT code, r²SCAN+SOC single point with density of states (31 atoms, 48 k-points, 384-point k-mesh for the density of states): 5.8 min on 16 vCPUs (AMD EPYC).", "Together these used 511 vCPU-hours."]}}